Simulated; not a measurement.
{"material": "amorphous Ta₀.₇Al₀.₃O₂.₂ on 4H-SiC", "family": "amorphous insulators on GaN and silicon carbide", "design": {"channel": "4H-SiC", "host": "Ta", "guest": "Al", "share": 0.3, "nitrogen": 0}, "what": "one periodic stack of amorphous Ta₀.₇Al₀.₃O₂.₂ and 4H-SiC(0001), with two interfaces", "formula": "Al9Ta21C120H24O78Si120", "method": "Quenched from the melt with the learned potential PET-MAD, and partly relaxed in r²SCAN with the channel's inner planes held. The barriers use this stack's line-up, HSE06 edges for the channel, and dielectric-dependent PBE0 edges for the vibrating glass. The channel is two mirrored halves, whose backs are capped with hydrogen and face each other across a gap.", "check_against_measurements": {"summary": "Barriers for holes were compared with 18 photoemission values from three groups, mostly of simple oxides on GaN. A change of insulator within one group's values was 0.63 eV off, against 1.03 eV for predicting no change, but among the metal oxides alone it was hardly better than predicting no change. Barriers for electrons failed the same check (1.6 eV off, no better than no change), and oxynitrides, the interface's own dipole and the other properties are unchecked.", "properties": {"barrier for holes": {"bar": "missed, with an error in a change of 0.63 eV, where 0.5 was allowed and predicting no change gives 1.03", "least_change_taken_as_resolved": "0.65 eV"}}, "failed": {"barrier for electrons": "an error in a change of 1.63 eV, against a bar of 0.50 and 1.60 for predicting no change"}}, "known_limit": "Against 12 measured cases on GaN and SiC, ten of this method's conduction edges were within about 0.8 eV, as often high as low. MgO's was about 3 eV too low, and that of an oxide of Al and Ti 1.5 eV too high. So a change in the barrier for electrons between insulators was no better than predicting none.", "caveats": ["By our own rule, a cell is partly crystallised if its cations' strongest Bragg peak is over half a perfect crystal's. Glassy ones have 0.15 to 0.4 of it, and some lie between.", "The hybrid's gaps of these glasses can miss those of real films by about 2 eV either way. Silica's is 9.9 eV against a measured 8.9 (Afanas'ev and Stesmans, 2000), and MgO's barriers on GaN are 2.3 eV for holes and 0.1 for electrons, against a measured 1.2 and 2.8 (Supardan and colleagues, 2019)."], "quench_ps": 13.8, "partly_crystallised": false, "strongest_bragg_peak_of_the_cations": 0.219, "barriers_ev": {"electrons": 0.262, "holes": 2.685}, "r2scan_gap_at_one_k_point_ev": 2.02, "largest_force_left_ev_angstrom": 0.24, "structure_from_learned_potential": {"lattice_angstrom": [[9.228, 5.328, 0.0], [-9.228, 5.328, 0.0], [0.0, 0.0, 46.024]], "sites_fractional": [["Si", 0.0026, 0.5054, 0.5946], ["Si", 0.1624, 0.8364, 0.5952], ["Si", 0.9947, 0.9994, 0.5942], ["Si", 0.1667, 0.338, 0.5952], ["Si", 0.3339, 0.6693, 0.5928], ["Si", 0.3278, 0.1671, 0.596], ["Si", 0.4997, 0.4973, 0.5975], ["Si", 0.6584, 0.8369, 0.5972], ["Si", 0.4935, 0.9999, 0.5943], ["Si", 0.669, 0.3357, 0.5962], ["Si", 0.8293, 0.667, 0.597], ["Si", 0.8326, 0.1753, 0.5983], ["C", 0.1666, 0.6712, 0.5813], ["C", 0.3285, 0.0027, 0.5815], ["C", 0.1637, 0.1691, 0.5817], ["C", 0.3357, 0.5009, 0.5817], ["C", 0.4978, 0.8362, 0.5803], ["C", 0.4991, 0.3323, 0.5829], ["C", 0.6625, 0.6686, 0.5836], ["C", 0.8283, 0.0038, 0.5836], ["C", 0.6644, 0.1679, 0.5826], ["C", 0.8335, 0.5023, 0.5818], ["C", 0.9947, 0.8319, 0.5814], ["C", 0.0002, 0.3366, 0.5819], ["Si", 0.1663, 0.6676, 0.5404], ["Si", 0.3324, 0.0008, 0.5407], ["Si", 0.1663, 0.1672, 0.5408], ["Si", 0.3344, 0.4999, 0.5407], ["Si", 0.5002, 0.8339, 0.5402], ["Si", 0.4999, 0.333, 0.5413], ["Si", 0.6656, 0.667, 0.5418], ["Si", 0.8319, 0.0008, 0.5417], ["Si", 0.6667, 0.1671, 0.5413], ["Si", 0.8333, 0.5005, 0.541], ["Si", 0.9986, 0.8324, 0.5408], ["Si", 0.9997, 0.3333, 0.541], ["C", 0.1667, 0.5, 0.5272], ["C", 0.3333, 0.8333, 0.5272], ["C", 0.1667, 1.0, 0.5272], ["C", 0.3333, 0.3333, 0.5272], ["C", 0.5, 0.6667, 0.5272], ["C", 0.5, 0.1667, 0.5272], ["C", 0.6667, 0.5, 0.5272], ["C", 0.8333, 0.8333, 0.5272], ["C", 0.6667, 1.0, 0.5272], ["C", 0.8333, 0.3333, 0.5272], ["C", 0.0, 0.6667, 0.5272], ["C", 0.0, 0.1667, 0.5272], ["Si", 0.1667, 0.5, 0.486], ["Si", 0.3333, 0.8333, 0.486], ["Si", 0.1667, 1.0, 0.486], ["Si", 0.3333, 0.3333, 0.486], ["Si", 0.5, 0.6667, 0.486], ["Si", 0.5, 0.1667, 0.486], ["Si", 0.6667, 0.5, 0.486], ["Si", 0.8333, 0.8333, 0.486], ["Si", 0.6667, 1.0, 0.486], ["Si", 0.8333, 0.3333, 0.486], ["Si", 0.0, 0.6667, 0.486], ["Si", 0.0, 0.1667, 0.486], ["C", 0.1667, 0.6667, 0.4723], ["C", 0.3333, 0.0, 0.4723], ["C", 0.1667, 0.1667, 0.4723], ["C", 0.3333, 0.5, 0.4723], ["C", 0.5, 0.8333, 0.4723], ["C", 0.5, 0.3333, 0.4723], ["C", 0.6667, 0.6667, 0.4723], ["C", 0.8333, 0.0, 0.4723], ["C", 0.6667, 0.1667, 0.4723], ["C", 0.8333, 0.5, 0.4723], ["C", 0.0, 0.8333, 0.4723], ["C", 0.0, 0.3333, 0.4723], ["Si", 0.1667, 0.6667, 0.4313], ["Si", 0.3333, 0.0, 0.4313], ["Si", 0.1667, 0.1667, 0.4313], ["Si", 0.3333, 0.5, 0.4313], ["Si", 0.5, 0.8333, 0.4313], ["Si", 0.5, 0.3333, 0.4313], ["Si", 0.6667, 0.6667, 0.4313], ["Si", 0.8333, 0.0, 0.4313], ["Si", 0.6667, 0.1667, 0.4313], ["Si", 0.8333, 0.5, 0.4313], ["Si", 0.0, 0.8333, 0.4313], ["Si", 0.0, 0.3333, 0.4313], ["C", 1.0, 0.5, 0.4178], ["C", 0.1667, 0.8333, 0.4178], ["C", 0.0, 0.0, 0.4178], ["C", 0.1667, 0.3333, 0.4178], ["C", 0.3333, 0.6667, 0.4178], ["C", 0.3333, 0.1667, 0.4178], ["C", 0.5, 0.5, 0.4178], ["C", 0.6667, 0.8333, 0.4178], ["C", 0.5, 1.0, 0.4178], ["C", 0.6667, 0.3333, 0.4178], ["C", 0.8333, 0.6667, 0.4178], ["C", 0.8333, 0.1667, 0.4178], ["Si", 1.0, 0.5, 0.3766], ["Si", 0.1667, 0.8333, 0.3766], ["Si", 0.0, 0.0, 0.3766], ["Si", 0.1667, 0.3333, 0.3766], ["Si", 0.3333, 0.6667, 0.3766], ["Si", 0.3333, 0.1667, 0.3766], ["Si", 0.5, 0.5, 0.3766], ["Si", 0.6667, 0.8333, 0.3766], ["Si", 0.5, 1.0, 0.3766], ["Si", 0.6667, 0.3333, 0.3766], ["Si", 0.8333, 0.6667, 0.3766], ["Si", 0.8333, 0.1667, 0.3766], ["C", 0.1667, 0.6667, 0.3629], ["C", 0.3333, 0.0, 0.3629], ["C", 0.1667, 0.1667, 0.3629], ["C", 0.3333, 0.5, 0.3629], ["C", 0.5, 0.8333, 0.3629], ["C", 0.5, 0.3333, 0.3629], ["C", 0.6667, 0.6667, 0.3629], ["C", 0.8333, 0.0, 0.3629], ["C", 0.6667, 0.1667, 0.3629], ["C", 0.8333, 0.5, 0.3629], ["C", 0.0, 0.8333, 0.3629], ["C", 0.0, 0.3333, 0.3629], ["H", 0.1667, 0.6667, 0.3397], ["H", 0.3333, 0.0, 0.3397], ["H", 0.1667, 0.1667, 0.3397], ["H", 0.3333, 0.5, 0.3397], ["H", 0.5, 0.8333, 0.3397], ["H", 0.5, 0.3333, 0.3397], ["H", 0.6667, 0.6667, 0.3397], ["H", 0.8333, 0.0, 0.3397], ["H", 0.6667, 0.1667, 0.3397], ["H", 0.8333, 0.5, 0.3397], ["H", 0.0, 0.8333, 0.3397], ["H", 0.0, 0.3333, 0.3397], ["Si", 0.0005, 0.503, 0.9997], ["Si", 0.165, 0.834, 0.0008], ["Si", 0.0024, 0.0042, 0.0019], ["Si", 0.1748, 0.3365, 0.9987], ["Si", 0.3342, 0.6713, 0.9981], ["Si", 0.3384, 0.1694, 0.9992], ["Si", 0.5006, 0.5006, 0.9989], ["Si", 0.6691, 0.8419, 0.9987], ["Si", 0.5022, 0.0024, 0.0001], ["Si", 0.6695, 0.3355, 0.0016], ["Si", 0.8345, 0.6696, 0.0004], ["Si", 0.8368, 0.1704, 0.0007], ["C", 0.1671, 0.668, 0.0133], ["C", 0.3338, 0.001, 0.0131], ["C", 0.1717, 0.1697, 0.0136], ["C", 0.3363, 0.5051, 0.0128], ["C", 0.4999, 0.8352, 0.0132], ["C", 0.502, 0.3359, 0.014], ["C", 0.6669, 0.6704, 0.012], ["C", 0.8361, 0.0041, 0.0143], ["C", 0.669, 0.1678, 0.0146], ["C", 0.8352, 0.503, 0.0142], ["C", 0.0001, 0.8359, 0.0144], ["C", 0.0056, 0.3376, 0.0126], ["Si", 0.167, 0.6666, 0.0545], ["Si", 0.3335, 0.0003, 0.0544], ["Si", 0.168, 0.1676, 0.0546], ["Si", 0.3339, 0.5012, 0.054], ["Si", 0.4997, 0.8333, 0.0542], ["Si", 0.5, 0.3338, 0.0547], ["Si", 0.6662, 0.6672, 0.0539], ["Si", 0.8334, 0.0006, 0.0549], ["Si", 0.6669, 0.1665, 0.055], ["Si", 0.8337, 0.5005, 0.0549], ["Si", 0.9999, 0.8337, 0.0551], ["Si", 0.0014, 0.3343, 0.0542], ["C", 0.1667, 0.5, 0.0683], ["C", 0.3333, 0.8333, 0.0683], ["C", 0.1667, 1.0, 0.0683], ["C", 0.3333, 0.3333, 0.0683], ["C", 0.5, 0.6667, 0.0683], ["C", 0.5, 0.1667, 0.0683], ["C", 0.6667, 0.5, 0.0683], ["C", 0.8333, 0.8333, 0.0683], ["C", 0.6667, 1.0, 0.0683], ["C", 0.8333, 0.3333, 0.0683], ["C", 0.0, 0.6667, 0.0683], ["C", 0.0, 0.1667, 0.0683], ["Si", 0.1667, 0.5, 0.1094], ["Si", 0.3333, 0.8333, 0.1094], ["Si", 0.1667, 1.0, 0.1094], ["Si", 0.3333, 0.3333, 0.1094], ["Si", 0.5, 0.6667, 0.1094], ["Si", 0.5, 0.1667, 0.1094], ["Si", 0.6667, 0.5, 0.1094], ["Si", 0.8333, 0.8333, 0.1094], ["Si", 0.6667, 1.0, 0.1094], ["Si", 0.8333, 0.3333, 0.1094], ["Si", 0.0, 0.6667, 0.1094], ["Si", 0.0, 0.1667, 0.1094], ["C", 0.1667, 0.6667, 0.1231], ["C", 0.3333, 0.0, 0.1231], ["C", 0.1667, 0.1667, 0.1231], ["C", 0.3333, 0.5, 0.1231], ["C", 0.5, 0.8333, 0.1231], ["C", 0.5, 0.3333, 0.1231], ["C", 0.6667, 0.6667, 0.1231], ["C", 0.8333, 0.0, 0.1231], ["C", 0.6667, 0.1667, 0.1231], ["C", 0.8333, 0.5, 0.1231], ["C", 0.0, 0.8333, 0.1231], ["C", 0.0, 0.3333, 0.1231], ["Si", 0.1667, 0.6667, 0.1641], ["Si", 0.3333, 0.0, 0.1641], ["Si", 0.1667, 0.1667, 0.1641], ["Si", 0.3333, 0.5, 0.1641], ["Si", 0.5, 0.8333, 0.1641], ["Si", 0.5, 0.3333, 0.1641], ["Si", 0.6667, 0.6667, 0.1641], ["Si", 0.8333, 0.0, 0.1641], ["Si", 0.6667, 0.1667, 0.1641], ["Si", 0.8333, 0.5, 0.1641], ["Si", 0.0, 0.8333, 0.1641], ["Si", 0.0, 0.3333, 0.1641], ["C", 1.0, 0.5, 0.1777], ["C", 0.1667, 0.8333, 0.1777], ["C", 0.0, 0.0, 0.1777], ["C", 0.1667, 0.3333, 0.1777], ["C", 0.3333, 0.6667, 0.1777], ["C", 0.3333, 0.1667, 0.1777], ["C", 0.5, 0.5, 0.1777], ["C", 0.6667, 0.8333, 0.1777], ["C", 0.5, 1.0, 0.1777], ["C", 0.6667, 0.3333, 0.1777], ["C", 0.8333, 0.6667, 0.1777], ["C", 0.8333, 0.1667, 0.1777], ["Si", 1.0, 0.5, 0.2188], ["Si", 0.1667, 0.8333, 0.2188], ["Si", 0.0, 0.0, 0.2188], ["Si", 0.1667, 0.3333, 0.2188], ["Si", 0.3333, 0.6667, 0.2188], ["Si", 0.3333, 0.1667, 0.2188], ["Si", 0.5, 0.5, 0.2188], ["Si", 0.6667, 0.8333, 0.2188], ["Si", 0.5, 1.0, 0.2188], ["Si", 0.6667, 0.3333, 0.2188], ["Si", 0.8333, 0.6667, 0.2188], ["Si", 0.8333, 0.1667, 0.2188], ["C", 0.1667, 0.6667, 0.2325], ["C", 0.3333, 0.0, 0.2325], ["C", 0.1667, 0.1667, 0.2325], ["C", 0.3333, 0.5, 0.2325], ["C", 0.5, 0.8333, 0.2325], ["C", 0.5, 0.3333, 0.2325], ["C", 0.6667, 0.6667, 0.2325], ["C", 0.8333, 0.0, 0.2325], ["C", 0.6667, 0.1667, 0.2325], ["C", 0.8333, 0.5, 0.2325], ["C", 0.0, 0.8333, 0.2325], ["C", 0.0, 0.3333, 0.2325], ["H", 0.1667, 0.6667, 0.2558], ["H", 0.3333, 0.0, 0.2558], ["H", 0.1667, 0.1667, 0.2558], ["H", 0.3333, 0.5, 0.2558], ["H", 0.5, 0.8333, 0.2558], ["H", 0.5, 0.3333, 0.2558], ["H", 0.6667, 0.6667, 0.2558], ["H", 0.8333, 0.0, 0.2558], ["H", 0.6667, 0.1667, 0.2558], ["H", 0.8333, 0.5, 0.2558], ["H", 0.0, 0.8333, 0.2558], ["H", 0.0, 0.3333, 0.2558], ["O", 0.0193, 0.4066, 0.6776], ["O", 0.9654, 0.9537, 0.74], ["Al", 0.6359, 0.9449, 0.7145], ["Ta", 0.7428, 0.4973, 0.7178], ["O", 0.416, 0.4928, 0.7892], ["Ta", 0.6486, 0.4598, 0.8998], ["O", 0.8317, 0.0121, 0.9174], ["O", 0.9732, 0.3317, 0.9107], ["O", 0.6675, 0.1623, 0.9239], ["O", 0.7068, 0.0583, 0.7522], ["O", 0.0157, 0.5088, 0.6306], ["Ta", 0.0024, 0.0645, 0.707], ["O", 0.579, 0.0126, 0.6822], ["O", 0.6919, 0.3554, 0.6321], ["O", 0.8379, 0.2093, 0.6327], ["O", 0.8427, 0.1805, 0.965], ["O", 0.188, 0.3598, 0.6309], ["O", 0.5606, 0.7752, 0.6889], ["O", 0.5102, 0.0178, 0.9645], ["Ta", 0.7352, 0.772, 0.859], ["O", 0.323, 0.685, 0.7705], ["O", 0.006, 0.8559, 0.9168], ["O", 0.3266, 0.6799, 0.9627], ["O", 0.1842, 0.1894, 0.9154], ["O", 0.8306, 0.4114, 0.7452], ["Al", 0.4973, 0.5937, 0.6924], ["O", 0.0251, 0.5521, 0.7945], ["Ta", 0.1299, 0.9806, 0.6563], ["Ta", 0.851, 0.3834, 0.7839], ["Ta", 0.1755, 0.7444, 0.7882], ["O", 0.7912, 0.4461, 0.6801], ["O", 0.3091, 0.8148, 0.8185], ["O", 0.812, 0.6506, 0.632], ["Al", 0.8032, 0.8091, 0.7539], ["O", 0.3492, 0.7464, 0.8744], ["O", 0.6369, 0.8052, 0.7418], ["O", 0.7587, 0.671, 0.8891], ["Ta", 0.4878, 0.8578, 0.6578], ["Ta", 0.467, 0.6435, 0.7616], ["O", 0.6352, 0.8748, 0.8634], ["O", 0.7227, 0.4375, 0.8054], ["O", 0.142, 0.8171, 0.9654], ["Ta", 0.3281, 0.6897, 0.9201], ["O", 0.4581, 0.9091, 0.7293], ["Al", 0.6821, 0.5017, 0.6521], ["Al", 0.5248, 0.1775, 0.9467], ["O", 0.7911, 0.6933, 0.8245], ["O", 0.5711, 0.3949, 0.7389], ["Ta", 0.8539, 0.3272, 0.9365], ["O", 0.2884, 0.7164, 0.6772], ["Ta", 0.467, 0.8731, 0.8466], ["O", 0.1559, 0.8504, 0.6306], ["O", 0.147, 0.1618, 0.6731], ["O", 0.9846, 0.8998, 0.6847], ["Ta", 0.0059, 0.0285, 0.9265], ["Ta", 0.1893, 0.5325, 0.6588], ["Ta", 0.5874, 0.2515, 0.8326], ["O", 0.3329, 0.6696, 0.6281], ["Ta", 0.5924, 0.5294, 0.8099], ["O", 0.6826, 0.1934, 0.804], ["Al", 0.8631, 0.3628, 0.6535], ["O", 0.0075, 0.0122, 0.9661], ["O", 0.4721, 0.9804, 0.6291], ["O", 0.1702, 0.8027, 0.7486], ["O", 0.0748, 0.8393, 0.8006], ["O", 0.8258, 0.4988, 0.9204], ["O", 0.1681, 0.2338, 0.7282], ["O", 0.6776, 0.8723, 0.9646], ["O", 0.9871, 0.5034, 0.9636], ["O", 0.3065, 0.166, 0.6321], ["O", 0.5013, 0.4679, 0.6338], ["Al", 0.6651, 0.9872, 0.9377], ["O", 0.3606, 0.1765, 0.9636], ["O", 0.3496, 0.1161, 0.7396], ["O", 0.6384, 0.5551, 0.6871], ["O", 0.9196, 0.929, 0.8487], ["O", 0.8265, 0.0497, 0.7032], ["O", 0.4971, 0.4956, 0.9032], ["O", 0.6706, 0.3254, 0.9663], ["O", 0.8508, 0.6739, 0.9651], ["O", 0.2887, 0.4992, 0.9184], ["O", 0.6281, 0.8416, 0.6322], ["O", 0.5881, 0.9069, 0.809], ["O", 0.4182, 0.5199, 0.7284], ["Ta", 0.0, 0.6976, 0.9378], ["Ta", 0.3654, 0.2932, 0.7255], ["O", 0.3301, 0.4825, 0.6741], ["O", 0.1481, 0.688, 0.9167], ["O", 0.6621, 0.6607, 0.7772], ["O", 0.4607, 0.3086, 0.8205], ["Ta", 0.3464, 0.3655, 0.9336], ["Al", 0.9383, 0.8682, 0.8141], ["Al", 0.308, 0.3164, 0.6544], ["O", 0.922, 0.2541, 0.7884], ["O", 0.8539, 0.9348, 0.789], ["O", 0.487, 0.4826, 0.9634], ["O", 0.5022, 0.2872, 0.9194], ["Ta", 0.3087, 0.9384, 0.7228], ["O", 0.8308, 0.6751, 0.7343], ["O", 0.2647, 0.9639, 0.6851], ["O", 0.5501, 0.6041, 0.8424], ["Ta", 0.7536, 0.0493, 0.7885], ["O", 0.4058, 0.2965, 0.6878], ["O", 0.9991, 0.9892, 0.629], ["O", 0.5112, 0.8493, 0.9196], ["O", 0.6677, 0.3784, 0.8643], ["O", 0.4964, 0.0667, 0.8507], ["O", 0.1985, 0.3317, 0.9639]]}, "structure_after_r2scan": {"lattice_angstrom": [[9.228, 5.328, 0.0], [-9.228, 5.328, 0.0], [0.0, 0.0, 46.024]], "sites_fractional": [["Si", 0.0033, 0.5014, 0.5946], ["Si", 0.163, 0.8327, 0.5944], ["Si", 0.9959, 0.9962, 0.5939], ["Si", 0.1673, 0.3343, 0.5951], ["Si", 0.3348, 0.667, 0.5932], ["Si", 0.3284, 0.1632, 0.5953], ["Si", 0.5006, 0.4939, 0.5972], ["Si", 0.662, 0.8336, 0.5958], ["Si", 0.4968, 0.9979, 0.5949], ["Si", 0.6695, 0.3326, 0.5957], ["Si", 0.8305, 0.6639, 0.5968], ["Si", 0.8332, 0.1709, 0.5977], ["C", 0.1675, 0.6675, 0.5816], ["C", 0.3314, 0.9994, 0.5818], ["C", 0.1645, 0.1667, 0.5815], ["C", 0.3361, 0.4992, 0.5822], ["C", 0.4984, 0.8334, 0.5806], ["C", 0.4996, 0.3294, 0.5826], ["C", 0.6638, 0.6654, 0.5833], ["C", 0.8301, 0.0013, 0.5831], ["C", 0.6652, 0.165, 0.5825], ["C", 0.835, 0.4998, 0.5819], ["C", 0.9955, 0.8291, 0.581], ["C", 0.0009, 0.3335, 0.582], ["Si", 0.1664, 0.6668, 0.5404], ["Si", 0.3332, 0.0003, 0.5407], ["Si", 0.1663, 0.1669, 0.5406], ["Si", 0.3346, 0.4998, 0.5408], ["Si", 0.4999, 0.8334, 0.5402], ["Si", 0.5, 0.3324, 0.5411], ["Si", 0.6659, 0.6663, 0.5415], ["Si", 0.8323, 0.0005, 0.5413], ["Si", 0.6665, 0.1664, 0.5412], ["Si", 0.8339, 0.5001, 0.5409], ["Si", 0.9985, 0.8317, 0.5406], ["Si", 0.9998, 0.3327, 0.5409], ["C", 0.1667, 0.5, 0.5272], ["C", 0.3333, 0.8333, 0.5272], ["C", 0.1667, 1.0, 0.5272], ["C", 0.3333, 0.3333, 0.5272], ["C", 0.5, 0.6667, 0.5272], ["C", 0.5, 0.1667, 0.5272], ["C", 0.6667, 0.5, 0.5272], ["C", 0.8333, 0.8333, 0.5272], ["C", 0.6667, 1.0, 0.5272], ["C", 0.8333, 0.3333, 0.5272], ["C", 0.0, 0.6667, 0.5272], ["C", 0.0, 0.1667, 0.5272], ["Si", 0.1667, 0.5, 0.486], ["Si", 0.3333, 0.8333, 0.486], ["Si", 0.1667, 1.0, 0.486], ["Si", 0.3333, 0.3333, 0.486], ["Si", 0.5, 0.6667, 0.486], ["Si", 0.5, 0.1667, 0.486], ["Si", 0.6667, 0.5, 0.486], ["Si", 0.8333, 0.8333, 0.486], ["Si", 0.6667, 1.0, 0.486], ["Si", 0.8333, 0.3333, 0.486], ["Si", 0.0, 0.6667, 0.486], ["Si", 0.0, 0.1667, 0.486], ["C", 0.1667, 0.6667, 0.4723], ["C", 0.3333, 0.0, 0.4723], ["C", 0.1667, 0.1667, 0.4723], ["C", 0.3333, 0.5, 0.4723], ["C", 0.5, 0.8333, 0.4723], ["C", 0.5, 0.3333, 0.4723], ["C", 0.6667, 0.6667, 0.4723], ["C", 0.8333, 0.0, 0.4723], ["C", 0.6667, 0.1667, 0.4723], ["C", 0.8333, 0.5, 0.4723], ["C", 0.0, 0.8333, 0.4723], ["C", 0.0, 0.3333, 0.4723], ["Si", 0.1667, 0.6667, 0.4313], ["Si", 0.3333, 0.0, 0.4313], ["Si", 0.1667, 0.1667, 0.4313], ["Si", 0.3333, 0.5, 0.4313], ["Si", 0.5, 0.8333, 0.4313], ["Si", 0.5, 0.3333, 0.4313], ["Si", 0.6667, 0.6667, 0.4313], ["Si", 0.8333, 0.0, 0.4313], ["Si", 0.6667, 0.1667, 0.4313], ["Si", 0.8333, 0.5, 0.4313], ["Si", 0.0, 0.8333, 0.4313], ["Si", 0.0, 0.3333, 0.4313], ["C", 1.0, 0.5, 0.4178], ["C", 0.1667, 0.8333, 0.4178], ["C", 0.0, 0.0, 0.4178], ["C", 0.1667, 0.3333, 0.4178], ["C", 0.3333, 0.6667, 0.4178], ["C", 0.3333, 0.1667, 0.4178], ["C", 0.5, 0.5, 0.4178], ["C", 0.6667, 0.8333, 0.4178], ["C", 0.5, 1.0, 0.4178], ["C", 0.6667, 0.3333, 0.4178], ["C", 0.8333, 0.6667, 0.4178], ["C", 0.8333, 0.1667, 0.4178], ["Si", 1.0, 0.5, 0.3766], ["Si", 0.1667, 0.8333, 0.3766], ["Si", 0.0, 0.0, 0.3766], ["Si", 0.1667, 0.3333, 0.3766], ["Si", 0.3333, 0.6667, 0.3766], ["Si", 0.3333, 0.1667, 0.3766], ["Si", 0.5, 0.5, 0.3766], ["Si", 0.6667, 0.8333, 0.3766], ["Si", 0.5, 1.0, 0.3766], ["Si", 0.6667, 0.3333, 0.3766], ["Si", 0.8333, 0.6667, 0.3766], ["Si", 0.8333, 0.1667, 0.3766], ["C", 0.1667, 0.6667, 0.3629], ["C", 0.3333, 0.0, 0.3629], ["C", 0.1667, 0.1667, 0.3629], ["C", 0.3333, 0.5, 0.3629], ["C", 0.5, 0.8333, 0.3629], ["C", 0.5, 0.3333, 0.3629], ["C", 0.6667, 0.6667, 0.3629], ["C", 0.8333, 0.0, 0.3629], ["C", 0.6667, 0.1667, 0.3629], ["C", 0.8333, 0.5, 0.3629], ["C", 0.0, 0.8333, 0.3629], ["C", 0.0, 0.3333, 0.3629], ["H", 0.1667, 0.6667, 0.3397], ["H", 0.3333, 0.0, 0.3397], ["H", 0.1667, 0.1667, 0.3397], ["H", 0.3333, 0.5, 0.3397], ["H", 0.5, 0.8333, 0.3397], ["H", 0.5, 0.3333, 0.3397], ["H", 0.6667, 0.6667, 0.3397], ["H", 0.8333, 0.0, 0.3397], ["H", 0.6667, 0.1667, 0.3397], ["H", 0.8333, 0.5, 0.3397], ["H", 0.0, 0.8333, 0.3397], ["H", 0.0, 0.3333, 0.3397], ["Si", 0.9991, 0.5005, 1.0], ["Si", 0.1638, 0.8318, 0.0007], ["Si", 0.0011, 0.0019, 0.0019], ["Si", 0.1737, 0.3342, 0.9989], ["Si", 0.3332, 0.6686, 0.9984], ["Si", 0.3372, 0.1676, 0.9995], ["Si", 0.4996, 0.4982, 0.9994], ["Si", 0.6677, 0.8397, 0.9987], ["Si", 0.5011, 0.9999, 0.0002], ["Si", 0.6681, 0.3329, 0.0015], ["Si", 0.8333, 0.667, 0.0005], ["Si", 0.8362, 0.1684, 0.0012], ["C", 0.1663, 0.6661, 0.0131], ["C", 0.3327, 0.9989, 0.013], ["C", 0.1702, 0.1674, 0.0136], ["C", 0.3354, 0.503, 0.0128], ["C", 0.4989, 0.833, 0.0132], ["C", 0.5014, 0.3341, 0.0141], ["C", 0.6663, 0.6687, 0.0118], ["C", 0.835, 0.0018, 0.0142], ["C", 0.6681, 0.1659, 0.0146], ["C", 0.8339, 0.5007, 0.0141], ["C", 0.9993, 0.8341, 0.0142], ["C", 0.0051, 0.336, 0.0127], ["Si", 0.1667, 0.6662, 0.0544], ["Si", 0.3331, 0.9997, 0.0544], ["Si", 0.1677, 0.167, 0.0546], ["Si", 0.3337, 0.5008, 0.0541], ["Si", 0.4995, 0.8329, 0.0543], ["Si", 0.5, 0.3334, 0.0547], ["Si", 0.6662, 0.6669, 0.0539], ["Si", 0.8332, 0.0001, 0.0549], ["Si", 0.6668, 0.1661, 0.055], ["Si", 0.8333, 0.5, 0.0549], ["Si", 0.9997, 0.8333, 0.055], ["Si", 0.0014, 0.3341, 0.0543], ["C", 0.1667, 0.5, 0.0683], ["C", 0.3333, 0.8333, 0.0683], ["C", 0.1667, 1.0, 0.0683], ["C", 0.3333, 0.3333, 0.0683], ["C", 0.5, 0.6667, 0.0683], ["C", 0.5, 0.1667, 0.0683], ["C", 0.6667, 0.5, 0.0683], ["C", 0.8333, 0.8333, 0.0683], ["C", 0.6667, 1.0, 0.0683], ["C", 0.8333, 0.3333, 0.0683], ["C", 0.0, 0.6667, 0.0683], ["C", 0.0, 0.1667, 0.0683], ["Si", 0.1667, 0.5, 0.1094], ["Si", 0.3333, 0.8333, 0.1094], ["Si", 0.1667, 1.0, 0.1094], ["Si", 0.3333, 0.3333, 0.1094], ["Si", 0.5, 0.6667, 0.1094], ["Si", 0.5, 0.1667, 0.1094], ["Si", 0.6667, 0.5, 0.1094], ["Si", 0.8333, 0.8333, 0.1094], ["Si", 0.6667, 1.0, 0.1094], ["Si", 0.8333, 0.3333, 0.1094], ["Si", 0.0, 0.6667, 0.1094], ["Si", 0.0, 0.1667, 0.1094], ["C", 0.1667, 0.6667, 0.1231], ["C", 0.3333, 0.0, 0.1231], ["C", 0.1667, 0.1667, 0.1231], ["C", 0.3333, 0.5, 0.1231], ["C", 0.5, 0.8333, 0.1231], ["C", 0.5, 0.3333, 0.1231], ["C", 0.6667, 0.6667, 0.1231], ["C", 0.8333, 0.0, 0.1231], ["C", 0.6667, 0.1667, 0.1231], ["C", 0.8333, 0.5, 0.1231], ["C", 0.0, 0.8333, 0.1231], ["C", 0.0, 0.3333, 0.1231], ["Si", 0.1667, 0.6667, 0.1641], ["Si", 0.3333, 0.0, 0.1641], ["Si", 0.1667, 0.1667, 0.1641], ["Si", 0.3333, 0.5, 0.1641], ["Si", 0.5, 0.8333, 0.1641], ["Si", 0.5, 0.3333, 0.1641], ["Si", 0.6667, 0.6667, 0.1641], ["Si", 0.8333, 0.0, 0.1641], ["Si", 0.6667, 0.1667, 0.1641], ["Si", 0.8333, 0.5, 0.1641], ["Si", 0.0, 0.8333, 0.1641], ["Si", 0.0, 0.3333, 0.1641], ["C", 1.0, 0.5, 0.1777], ["C", 0.1667, 0.8333, 0.1777], ["C", 0.0, 0.0, 0.1777], ["C", 0.1667, 0.3333, 0.1777], ["C", 0.3333, 0.6667, 0.1777], ["C", 0.3333, 0.1667, 0.1777], ["C", 0.5, 0.5, 0.1777], ["C", 0.6667, 0.8333, 0.1777], ["C", 0.5, 1.0, 0.1777], ["C", 0.6667, 0.3333, 0.1777], ["C", 0.8333, 0.6667, 0.1777], ["C", 0.8333, 0.1667, 0.1777], ["Si", 1.0, 0.5, 0.2188], ["Si", 0.1667, 0.8333, 0.2188], ["Si", 0.0, 0.0, 0.2188], ["Si", 0.1667, 0.3333, 0.2188], ["Si", 0.3333, 0.6667, 0.2188], ["Si", 0.3333, 0.1667, 0.2188], ["Si", 0.5, 0.5, 0.2188], ["Si", 0.6667, 0.8333, 0.2188], ["Si", 0.5, 1.0, 0.2188], ["Si", 0.6667, 0.3333, 0.2188], ["Si", 0.8333, 0.6667, 0.2188], ["Si", 0.8333, 0.1667, 0.2188], ["C", 0.1667, 0.6667, 0.2325], ["C", 0.3333, 0.0, 0.2325], ["C", 0.1667, 0.1667, 0.2325], ["C", 0.3333, 0.5, 0.2325], ["C", 0.5, 0.8333, 0.2325], ["C", 0.5, 0.3333, 0.2325], ["C", 0.6667, 0.6667, 0.2325], ["C", 0.8333, 0.0, 0.2325], ["C", 0.6667, 0.1667, 0.2325], ["C", 0.8333, 0.5, 0.2325], ["C", 0.0, 0.8333, 0.2325], ["C", 0.0, 0.3333, 0.2325], ["H", 0.1667, 0.6667, 0.2558], ["H", 0.3333, 0.0, 0.2558], ["H", 0.1667, 0.1667, 0.2558], ["H", 0.3333, 0.5, 0.2558], ["H", 0.5, 0.8333, 0.2558], ["H", 0.5, 0.3333, 0.2558], ["H", 0.6667, 0.6667, 0.2558], ["H", 0.8333, 0.0, 0.2558], ["H", 0.6667, 0.1667, 0.2558], ["H", 0.8333, 0.5, 0.2558], ["H", 0.0, 0.8333, 0.2558], ["H", 0.0, 0.3333, 0.2558], ["O", 0.018, 0.3888, 0.6776], ["O", 0.9658, 0.9266, 0.7381], ["Al", 0.6365, 0.9126, 0.715], ["Ta", 0.7368, 0.4696, 0.7169], ["O", 0.4116, 0.4861, 0.7885], ["Ta", 0.6447, 0.4415, 0.8986], ["O", 0.8284, 0.0064, 0.9173], ["O", 0.9722, 0.3271, 0.9109], ["O", 0.6663, 0.1557, 0.924], ["O", 0.6815, 0.0321, 0.7491], ["O", 0.0182, 0.4999, 0.631], ["Ta", 0.0011, 0.042, 0.7066], ["O", 0.5268, 0.9645, 0.6889], ["O", 0.692, 0.3496, 0.6316], ["O", 0.836, 0.1991, 0.6325], ["O", 0.8444, 0.1786, 0.9654], ["O", 0.1897, 0.3546, 0.6312], ["O", 0.5689, 0.7587, 0.6845], ["O", 0.5076, 0.0126, 0.9645], ["Ta", 0.7254, 0.7391, 0.8548], ["O", 0.2918, 0.6334, 0.7723], ["O", 0.9978, 0.8444, 0.9167], ["O", 0.3249, 0.6732, 0.9626], ["O", 0.1812, 0.1809, 0.9159], ["O", 0.8072, 0.3667, 0.7422], ["Al", 0.4976, 0.5775, 0.6937], ["O", 0.0069, 0.5153, 0.7902], ["Ta", 0.1296, 0.9693, 0.6553], ["Ta", 0.8403, 0.3425, 0.7809], ["Ta", 0.1654, 0.7062, 0.7832], ["O", 0.7947, 0.432, 0.6795], ["O", 0.289, 0.7862, 0.8156], ["O", 0.8127, 0.6444, 0.6318], ["Al", 0.8088, 0.7774, 0.753], ["O", 0.3423, 0.7282, 0.8726], ["O", 0.6636, 0.7925, 0.7389], ["O", 0.7576, 0.6462, 0.8853], ["Ta", 0.4885, 0.8362, 0.6556], ["Ta", 0.4715, 0.6485, 0.7597], ["O", 0.6233, 0.8429, 0.8564], ["O", 0.708, 0.3932, 0.802], ["O", 0.1404, 0.8131, 0.9651], ["Ta", 0.325, 0.6796, 0.9206], ["O", 0.4461, 0.8013, 0.7322], ["Al", 0.6808, 0.4947, 0.6514], ["Al", 0.5226, 0.1714, 0.9469], ["O", 0.778, 0.661, 0.8202], ["O", 0.5548, 0.3673, 0.7369], ["Ta", 0.8527, 0.3207, 0.937], ["O", 0.2827, 0.7008, 0.6801], ["Ta", 0.4477, 0.8376, 0.8425], ["O", 0.1565, 0.8402, 0.6297], ["O", 0.1504, 0.1505, 0.6733], ["O", 0.9752, 0.8856, 0.6821], ["Ta", 0.0014, 0.0196, 0.9264], ["Ta", 0.1863, 0.5127, 0.6597], ["Ta", 0.5807, 0.2226, 0.8307], ["O", 0.3362, 0.6693, 0.6297], ["Ta", 0.5737, 0.4953, 0.8062], ["O", 0.6892, 0.1566, 0.8053], ["Al", 0.8621, 0.3529, 0.6525], ["O", 0.0045, 0.0064, 0.9659], ["O", 0.485, 0.978, 0.6306], ["O", 0.1861, 0.774, 0.7428], ["O", 0.0577, 0.8023, 0.7938], ["O", 0.8216, 0.4883, 0.9197], ["O", 0.1932, 0.1864, 0.7284], ["O", 0.6727, 0.868, 0.9645], ["O", 0.9847, 0.4999, 0.9636], ["O", 0.3051, 0.1562, 0.6313], ["O", 0.5018, 0.4627, 0.6333], ["Al", 0.6595, 0.9793, 0.9372], ["O", 0.3592, 0.1749, 0.9638], ["O", 0.3959, 0.0579, 0.731], ["O", 0.6366, 0.537, 0.6871], ["O", 0.9125, 0.8937, 0.8454], ["O", 0.8254, 0.0329, 0.7025], ["O", 0.5044, 0.4903, 0.9051], ["O", 0.6678, 0.3202, 0.9662], ["O", 0.8487, 0.6681, 0.965], ["O", 0.2917, 0.4917, 0.9182], ["O", 0.6342, 0.8361, 0.6311], ["O", 0.5653, 0.854, 0.801], ["O", 0.4229, 0.5262, 0.7287], ["Ta", 0.9975, 0.69, 0.9382], ["Ta", 0.3767, 0.218, 0.721], ["O", 0.3295, 0.4665, 0.6748], ["O", 0.1467, 0.6804, 0.9166], ["O", 0.6547, 0.6292, 0.7732], ["O", 0.4518, 0.2733, 0.8167], ["Ta", 0.3467, 0.3562, 0.9346], ["Al", 0.9325, 0.8349, 0.8109], ["Al", 0.3129, 0.3042, 0.6546], ["O", 0.9113, 0.2128, 0.7821], ["O", 0.8482, 0.9056, 0.7865], ["O", 0.4851, 0.4773, 0.9638], ["O", 0.4945, 0.2721, 0.9188], ["Ta", 0.3263, 0.8677, 0.7136], ["O", 0.8398, 0.6444, 0.7336], ["O", 0.2461, 0.9355, 0.6842], ["O", 0.5421, 0.5634, 0.8412], ["Ta", 0.7383, 0.0108, 0.7843], ["O", 0.4201, 0.2711, 0.6832], ["O", 0.9989, 0.984, 0.6286], ["O", 0.5057, 0.843, 0.9183], ["O", 0.6495, 0.3437, 0.8633], ["O", 0.4857, 0.0323, 0.847], ["O", 0.1975, 0.3283, 0.964]]}, "definitions": "The barrier for holes is the channel's valence edge less the insulator's, and that for electrons is the insulator's conduction edge less the channel's. By our own rule, the glass's valence edge passes over one filled level for every 20 anions, which in oxides usually puts it 0.2 to 0.7 eV under the highest, and with nitrogen can put it further. Its conduction edge passes over up to as many empty levels that are spread over fewer than ten atoms.", "run_times": ["r²SCAN and HSE06 on the channel's crystal (8 atoms): 8 s on 16 vCPUs (Intel Xeon).", "melt, quench and vibrations of the glass with PET-MAD, 6 runs (96 atoms): 1,826 to 2,094 s each on 4 vCPUs (AMD EPYC).", "r²SCAN relaxation of the glass in the DFT code, 6 runs (96 atoms): 164 to 780 s each on 16 vCPUs (AMD EPYC).", "levels of the glass in the DFT code, once with HSE06 and twice with dielectric-dependent PBE0, 6 runs (96 atoms): 174 to 640 s each on 16 vCPUs (AMD EPYC, Intel Xeon).", "melt and quench of the insulator on the channel with PET-MAD, 10 runs (276 atoms): 611 to 3,280 s each on 16 vCPUs (AMD EPYC, Intel Xeon).", "r²SCAN relaxation of the stack in the DFT code, 10 runs (372 atoms): 207 to 531 s each on 16 vCPUs (AMD EPYC, Intel Xeon)."]}